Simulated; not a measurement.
{"material": "amorphous SiO₂/largely crystalline HfO₂ with an oxide layer of 75% La and 25% Sn", "family": "dipole layers between amorphous silica and largely crystalline hafnia", "design": {"dopant": "Sn", "codopant": "La", "share": 75}, "added_cations_1e14_per_cm2": {"La": 5.44, "Sn": 1.81}, "method": "Learned potentials made this structure. NEP89 quenched the two films, and PET-MAD relaxed them, and then, with every mass set to 25 u, melted the middle of the stack at 5000 K, held it at 3200 K for 4.5 ps, cooled it to 1400 K in 9 ps and then to 100 K, and relaxed it. r²SCAN at 500 eV (PAW, Γ point, dipole correction) then relaxed it for up to 12 steps, towards 0.12 eV/Å. Atoms tagged 0 stayed where the potentials put them, and those tagged 2 moved as one body. The undoped stacks' and crystalline oxides' values were calculated beforehand in the DFT code, with the same PAW files. A threshold shift is the vacuum step of a blank, which is the same stack with a layer of HfO₂, less this stack's.", "check_against_measurements": "This method missed its check: for six elements, differences between mean shifts were 0.32 V off, where 0.25 was allowed and predicting no change gives 0.44. That supports a large change's direction, and not its size. The other quantities are unchecked. No measured shift was compared for Sn.", "limits": "There is no silicon channel, gate metal or fixed charge, and the layer was put at the interface by hand. The potentials have no explicit long-range electrostatics. PET-MAD's energies favour large dipoles more than r²SCAN's do, so it probably exaggerates differences between layers. The slab's free faces can set its gap. The melt's height is fixed by an assumed volume for each oxide, which the added thickness mostly repeats.", "note": "This is one small glass. Its step scatters from glass to glass by 0.6 to 1.2 V, depending on the layer, so only the mean of many is a prediction. A state's shares are as the DFT code divides it among the atoms, and another division would give other shares.", "zero_of_the_shifts": "The blank only adds HfO₂ to HfO₂, which should shift nothing, yet its vacuum step lies 0.26 ± 0.05 V from that of the stack with no layer, for an unknown cause. So the zero of these shifts is unsure by about that much, and those from the blank were mostly more negative than the measured ones.", "threshold_shift_of_all_cells_V": {"mean": -0.511, "standard_error": 0.065, "cells": 123, "mean_from_the_stack_with_no_layer": -0.237}, "r2SCAN": {"vacuum_step_hafnia_less_silica_eV": -1.316, "slab_gap_eV": 3.528, "highest_filled_state_shares": {"O": 0.94, "Si": 0.04, "Hf": 0.0, "La": 0.01, "Sn": 0.0}, "lowest_empty_state_shares": {"O": 0.41, "Si": 0.0, "Hf": 0.59, "La": 0.0, "Sn": 0.0}, "threshold_shift_V": -0.364, "largest_force_left_eV_per_angstrom": 0.098, "dopants": {"La": {"effective_coordination_number": 5.05, "oxygen_bond_angstrom": 2.407, "share_of_its_oxygens_on_Si": 0.64, "share_of_its_oxygens_on_Hf": 0.36}, "Sn": {"effective_coordination_number": 4.81, "oxygen_bond_angstrom": 2.001, "share_of_its_oxygens_on_Si": 0.6, "share_of_its_oxygens_on_Hf": 0.3}}, "Si_O_Si_bridges": 38, "oxygens_on_one_Si": 20, "O_O_bonds": 0}, "structure_from_the_learned_potentials": {"cell_angstrom": [10.5, 10.5, 30.0], "elements": "O O Si O O Si O Si Si O O O Si O O O O O O O O O O Si O O O O O Si Si O Si Si O O O O Si O O O O Si Si O Si Si Si O O Si Si O Si O O O Si O O O Si O Si O O Si O O O Si O O Hf O O O Hf O Hf O O O O O O Hf O O Hf O O O O O Hf O Hf O Hf O Hf O Hf Hf O Hf Hf Hf O Hf O O Hf O O Hf O Hf O Hf O O O O O O O O Hf Hf O Hf O O O O Hf O Hf O O O La O Sn La O O La O La O O O O La O La O O O Sn O", "tags": "101110010000011110111100011001100101111000100010100000101101001000011010121221211211122112111121122211222212222121212122112212211112111222211212111111111111111111111", "positions_angstrom": [[8.12, 7.175, 16.695], [4.267, 9.809, 9.061], [2.045, 2.657, 10.811], [5.227, 7.652, 20.91], [2.834, 3.064, 12.15], [1.011, 0.326, 7.013], [6.202, 9.382, 7.14], [7.42, 1.651, 13.524], [4.406, 6.244, 7.482], [1.91, 1.123, 5.912], [3.037, 5.492, 7.873], [6.726, 3.792, 5.452], [10.164, 8.204, 6.901], [0.995, 6.405, 10.382], [5.594, 6.512, 16.045], [0.45, 2.699, 11.118], [8.124, 4.819, 11.96], [7.624, 4.59, 7.871], [2.275, 9.29, 10.79], [10.126, 4.029, 14.476], [3.904, 9.206, 15.317], [2.683, 1.288, 10.204], [8.337, 10.475, 8.131], [10.288, 6.881, 9.442], [7.386, 8.302, 9.179], [2.228, 3.898, 9.696], [8.771, 9.996, 10.761], [5.408, 3.419, 7.734], [9.9, 5.67, 8.436], [4.016, 10.094, 13.971], [6.538, 9.06, 13.166], [10.489, 1.35, 7.719], [3.357, 1.663, 6.439], [1.426, 9.525, 12.207], [8.288, 2.269, 6.799], [1.936, 5.537, 12.951], [8.927, 1.809, 12.918], [7.924, 5.703, 14.7], [8.123, 8.549, 10.613], [9.252, 4.658, 5.949], [2.946, 2.609, 7.72], [0.332, 9.541, 6.288], [6.881, 8.187, 14.484], [2.288, 4.052, 8.048], [7.985, 3.82, 6.48], [8.599, 2.178, 9.435], [6.672, 4.219, 11.824], [4.647, 9.438, 7.52], [2.786, 10.294, 9.602], [0.233, 6.815, 6.266], [1.908, 10.267, 8.238], [6.268, 4.406, 8.724], [8.918, 1.454, 8.037], [4.84, 5.424, 6.116], [4.872, 5.33, 16.943], [10.433, 8.205, 8.515], [0.503, 0.346, 12.094], [6.323, 3.885, 10.224], [7.622, 9.087, 7.794], [9.187, 7.302, 10.609], [4.16, 0.255, 6.666], [5.475, 5.844, 8.691], [2.292, 3.745, 16.954], [4.175, 7.852, 7.272], [10.364, 5.351, 6.904], [8.543, 8.26, 6.741], [1.026, 4.237, 7.047], [7.122, 6.894, 15.445], [4.935, 9.195, 12.944], [4.233, 2.712, 5.522], [6.5, 2.707, 12.653], [5.255, 3.833, 6.138], [7.147, 8.299, 11.876], [6.591, 0.784, 24.487], [6.875, 2.396, 20.486], [6.594, 4.283, 24.497], [1.34, 0.782, 24.488], [0.122, 8.036, 20.847], [2.636, 9.524, 24.119], [0.75, 8.236, 12.832], [0.965, 6.207, 20.364], [9.362, 2.531, 22.728], [9.324, 9.736, 18.385], [5.249, 4.242, 20.912], [8.277, 4.466, 17.3], [9.033, 7.783, 24.54], [6.64, 6.03, 22.536], [6.039, 9.418, 20.278], [4.431, 0.49, 17.245], [6.636, 9.533, 22.53], [4.261, 5.912, 20.326], [5.335, 0.903, 20.803], [2.562, 4.783, 20.185], [0.127, 6.779, 15.172], [6.64, 2.54, 22.534], [0.179, 4.228, 20.844], [9.61, 5.297, 15.851], [1.388, 6.028, 22.536], [2.638, 2.527, 24.121], [6.592, 7.784, 24.489], [10.481, 0.669, 17.76], [5.168, 5.752, 18.507], [7.888, 9.53, 24.114], [4.108, 9.526, 22.728], [10.474, 0.781, 23.014], [7.889, 2.529, 24.118], [0.46, 0.395, 15.868], [7.888, 6.03, 24.121], [2.637, 6.025, 24.123], [10.473, 7.78, 23.015], [3.782, 7.777, 24.546], [9.256, 9.682, 20.333], [3.786, 4.276, 24.548], [2.416, 2.935, 15.555], [5.222, 7.778, 23.018], [2.608, 7.406, 20.246], [4.111, 6.028, 22.735], [1.77, 2.872, 20.439], [1.34, 7.777, 24.491], [10.477, 4.281, 23.018], [10.032, 5.907, 18.957], [2.102, 9.586, 20.371], [9.033, 0.778, 24.539], [9.36, 9.532, 22.722], [2.744, 1.147, 20.473], [3.781, 0.772, 24.541], [1.391, 2.537, 22.534], [2.772, 7.874, 17.24], [8.07, 3.844, 19.937], [1.438, 10.046, 18.623], [9.69, 3.842, 18.809], [5.227, 4.28, 23.022], [8.898, 2.056, 17.695], [4.178, 1.339, 18.938], [0.477, 2.292, 19.075], [4.113, 2.53, 22.734], [1.386, 9.528, 22.532], [9.036, 4.278, 24.541], [5.222, 0.778, 23.016], [7.773, 8.323, 20.373], [7.173, 2.786, 16.94], [1.344, 4.28, 24.496], [5.555, 3.957, 16.389], [9.361, 6.03, 22.732], [3.106, 5.783, 11.328], [2.46, 10.04, 13.412], [4.324, 9.011, 17.38], [0.703, 2.076, 14.085], [6.023, 2.285, 18.614], [6.074, 8.685, 18.343], [10.17, 5.987, 12.672], [2.89, 2.866, 18.277], [7.618, 6.674, 18.816], [0.197, 0.451, 20.95], [4.008, 9.706, 19.483], [7.788, 0.589, 20.398], [5.297, 4.922, 12.39], [4.351, 3.331, 14.011], [7.093, 0.074, 13.322], [1.462, 8.554, 15.505], [3.273, 5.073, 16.778], [4.451, 1.118, 14.071], [0.717, 4.213, 17.18], [9.499, 1.31, 11.059], [7.312, 2.059, 15.094]]}, "structure_after_r2SCAN": {"cell_angstrom": [10.5, 10.5, 30.0], "elements": "O O Si O O Si O Si Si O O O Si O O O O O O O O O O Si O O O O O Si Si O Si Si O O O O Si O O O O Si Si O Si Si Si O O Si Si O Si O O O Si O O O Si O Si O O Si O O O Si O O Hf O O O Hf O Hf O O O O O O Hf O O Hf O O O O O Hf O Hf O Hf O Hf O Hf Hf O Hf Hf Hf O Hf O O Hf O O Hf O Hf O Hf O O O O O O O O Hf Hf O Hf O O O O Hf O Hf O O O La O Sn La O O La O La O O O O La O La O O O Sn O", "tags": "101110010000011110111100011001100101111000100010100000101101001000011010121221211211122112111121122211222212222121212122112212211112111222211212111111111111111111111", "positions_angstrom": [[7.984, 7.247, 16.51], [4.267, 9.809, 9.061], [1.988, 2.666, 10.768], [5.002, 7.791, 20.607], [2.562, 2.816, 12.256], [1.011, 0.326, 7.013], [6.202, 9.382, 7.14], [7.34, 1.76, 13.393], [4.406, 6.244, 7.482], [1.91, 1.123, 5.912], [3.037, 5.492, 7.873], [6.726, 3.792, 5.452], [10.164, 8.204, 6.901], [1.034, 6.45, 10.343], [5.446, 6.643, 15.782], [0.38, 2.679, 10.934], [8.126, 4.929, 11.855], [7.624, 4.59, 7.871], [2.326, 9.314, 10.756], [10.066, 4.2, 14.29], [3.85, 9.295, 15.127], [2.703, 1.33, 10.154], [8.337, 10.475, 8.131], [10.288, 6.881, 9.442], [7.386, 8.302, 9.179], [2.269, 3.922, 9.706], [8.752, 9.972, 10.73], [5.408, 3.419, 7.734], [9.9, 5.67, 8.436], [3.989, 10.293, 13.857], [6.447, 9.194, 13.026], [10.489, 1.35, 7.719], [3.357, 1.663, 6.439], [1.476, 9.595, 12.151], [8.288, 2.269, 6.799], [2.268, 5.496, 12.807], [8.85, 1.919, 12.781], [7.784, 5.839, 14.486], [8.107, 8.533, 10.607], [9.252, 4.658, 5.949], [2.946, 2.609, 7.72], [0.332, 9.541, 6.288], [6.777, 8.387, 14.383], [2.288, 4.052, 8.048], [7.985, 3.82, 6.48], [8.599, 2.178, 9.435], [6.666, 4.344, 11.758], [4.647, 9.438, 7.52], [2.806, 10.341, 9.577], [0.233, 6.815, 6.266], [1.908, 10.267, 8.238], [6.268, 4.406, 8.724], [8.918, 1.454, 8.037], [4.84, 5.424, 6.116], [4.713, 5.468, 16.666], [10.433, 8.205, 8.515], [0.419, 0.296, 12.0], [6.338, 3.864, 10.2], [7.622, 9.087, 7.794], [9.199, 7.306, 10.617], [4.16, 0.255, 6.666], [5.475, 5.844, 8.691], [2.131, 3.894, 16.73], [4.175, 7.852, 7.272], [10.364, 5.351, 6.904], [8.543, 8.26, 6.741], [1.026, 4.237, 7.047], [6.993, 7.025, 15.243], [4.849, 9.371, 12.777], [4.233, 2.712, 5.522], [6.43, 2.884, 12.622], [5.255, 3.833, 6.138], [7.049, 8.32, 11.804], [6.322, 0.926, 24.178], [6.706, 2.487, 20.204], [6.325, 4.426, 24.188], [1.071, 0.924, 24.178], [-0.143, 8.152, 20.559], [2.367, 9.667, 23.809], [0.991, 8.221, 12.779], [0.737, 6.357, 20.059], [9.092, 2.674, 22.419], [9.114, 9.843, 18.079], [4.969, 4.407, 20.619], [8.104, 4.56, 17.062], [8.764, 7.926, 24.23], [6.37, 6.173, 22.226], [5.847, 9.558, 20.004], [4.192, 0.632, 17.008], [6.367, 9.676, 22.221], [4.02, 6.073, 20.017], [5.119, 1.055, 20.527], [2.318, 4.969, 19.875], [0.003, 6.887, 14.937], [6.371, 2.682, 22.224], [-0.038, 4.362, 20.541], [9.46, 5.44, 15.669], [1.119, 6.17, 22.226], [2.369, 2.67, 23.812], [6.323, 7.927, 24.179], [10.272, 0.79, 17.502], [4.979, 5.882, 18.23], [7.618, 9.673, 23.804], [3.839, 9.669, 22.419], [10.205, 0.924, 22.704], [7.62, 2.672, 23.808], [0.292, 0.491, 15.639], [7.619, 6.173, 23.811], [2.368, 6.168, 23.814], [10.204, 7.923, 22.705], [3.512, 7.92, 24.236], [9.047, 9.778, 20.017], [3.517, 4.418, 24.238], [2.26, 3.016, 15.384], [4.953, 7.92, 22.708], [2.364, 7.581, 19.987], [3.842, 6.17, 22.425], [1.588, 3.027, 20.148], [1.071, 7.92, 24.181], [10.208, 4.423, 22.709], [9.808, 6.038, 18.656], [1.906, 9.732, 20.095], [8.764, 0.92, 24.23], [9.09, 9.674, 22.413], [2.528, 1.285, 20.208], [3.512, 0.915, 24.232], [1.122, 2.68, 22.225], [2.685, 7.946, 17.035], [7.86, 3.987, 19.702], [1.231, 10.156, 18.35], [9.497, 3.943, 18.572], [4.958, 4.422, 22.712], [8.691, 2.168, 17.554], [3.98, 1.494, 18.683], [0.334, 2.424, 18.781], [3.844, 2.673, 22.425], [1.117, 9.671, 22.222], [8.767, 4.421, 24.232], [4.953, 0.92, 22.706], [7.56, 8.436, 20.128], [6.993, 2.902, 16.72], [1.074, 4.423, 24.187], [5.412, 4.091, 16.141], [9.092, 6.173, 22.422], [3.247, 6.289, 11.242], [2.426, 10.3, 13.315], [4.191, 9.149, 17.146], [0.644, 2.136, 13.896], [5.827, 2.409, 18.364], [5.934, 8.842, 18.077], [10.28, 5.946, 12.572], [2.742, 3.061, 18.066], [7.412, 6.744, 18.62], [-0.065, 0.594, 20.641], [3.821, 9.844, 19.22], [7.561, 0.675, 20.113], [5.274, 5.104, 12.214], [4.154, 3.548, 13.79], [7.035, 0.195, 13.1], [1.351, 8.656, 15.357], [3.12, 5.204, 16.463], [4.506, 1.277, 14.021], [0.57, 4.377, 16.974], [9.453, 1.286, 10.999], [7.305, 2.084, 14.971]]}, "run_times": ["melt and quench of 2 cells with the learned potential PET-MAD, 64 runs (165 atoms): 2,073 to 5,273 s each on 4 vCPUs (AMD EPYC, Intel Xeon).", "r²SCAN relaxation, 128 runs (165 atoms): 131 to 2,076 s each on 16 vCPUs (AMD EPYC, Intel Xeon).", "HSE06 single point, 4 runs (165 atoms): 405 to 463 s each on 16 vCPUs (AMD EPYC)."]}